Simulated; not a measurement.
{"formula": "AcPdIrO6", "space_group": "P-31c", "property": "magnetic ground state among collinear orders", "method": {"name": "r²SCAN", "program": "The DFT code, and the DFT code for spin–orbit coupling, in r²SCAN's locally collinear form", "known_error": "On insulators without a U in our tests, it told rightly whether a magnet has a net moment or is an antiferromagnet in 124 of 135, missed measured ordered moments by 0.4 μB on average, and gave an order to 9 of 22 that really have none."}, "notes": ["The moments are spins alone, and a site's is that within a sphere whose radius is about 0.4 of its atom's shortest bond. That holds only a third to three quarters of a 4d or 5d ion's spin.", "The values with spin–orbit coupling rest on a further run, with no atom moved and the spins started along c. All the others leave it out.", "The ground state's two gaps alone don't show whether spin–orbit coupling has inverted the bands.", "With spin–orbit coupling a gap in r²SCAN is usually too narrow, unless the bands are inverted, so it needn't be nearer the real one than the gap without.", "The magnetic orders were compared without spin–orbit coupling, which is strong on Ir, and can change which is lowest."], "caution": "Some of these results are doubtful; see the notes after them.", "values": {"magnetic_order": "antiferromagnetic", "kind_of_order_is_decided_in_this_method": true, "net_moment_μB_per_formula_unit": 0.0, "site_moments_μB": {"Ir": [0.79, -0.79], "O": [0.12, -0.12]}, "with_spin_orbit": {"sizes_of_spin_moments_μB": {"Ir": 0.73}}, "without_it_on_the_same_k_points": {"sizes_of_spin_moments_μB": {"Ir": 0.8}}, "list_of_orders": [{"order": "the ground state's order (spins opposed in none of the Ir–Ir pairs at 5.25 Å and all at 6.13 Å)", "energy_meV_per_magnetic_atom": -11.8}, {"order": "spins opposed in none of the Ir–Ir pairs at 5.25 Å and half at 6.13 Å", "energy_meV_per_magnetic_atom": -6.1}, {"order": "spins opposed in 2/3 of the Ir–Ir pairs at 5.25 Å and 1/3 at 6.13 Å", "energy_meV_per_magnetic_atom": -6.1}, {"order": "spins opposed in 2/3 of the Ir–Ir pairs at 5.25 Å and half at 6.13 Å", "energy_meV_per_magnetic_atom": -0.5}, {"order": "parallel spins", "energy_meV_per_magnetic_atom": 0}]}, "structure": {"cell": {"a": 5.253, "c": 10.66}, "sites": [["Pd", "2c", "1/3", "2/3", 0.25], ["Ac", "2b", 0, 0, 0], ["Ir", "2d", "2/3", "1/3", 0.25], ["O", "12i", 0.0059, 0.3761, 0.6479]], "relaxed_in": "r²SCAN", "starting_structure": "a calculated one from the Alexandria database"}, "ground_state": {"method": "r²SCAN", "program": "The DFT code, and the DFT code for spin–orbit coupling, in r²SCAN's locally collinear form", "energy_above_hull_meV_per_atom": 28}, "notes_on_the_results": {"notes": ["By their coarse meshes of k-points, the list's energies can be several meV off.", "Spins are parallel out to 5.25 Å, and opposed in all of the Ir–Ir pairs at 6.13 Å and in all at 8.07 Å. The spins form alternating (001) layers, 5.3 Å apart.", "This is the lowest state found from seven collinear starts. The list's distances and energies, per Ir, are from rougher runs with fewer k-points, on the structure relaxed from parallel spins. With the full k-points, and relaxed only where that promised a gain, this state lies 11.7 meV per Ir below parallel spins. Relaxing this order promised next to no gain, so its structure is the one to which the parallel start relaxed. The list leaves out further states, from +5.2 up.", "Without a U, the gap in r²SCAN of a compound with moments on an open d shell can be several times too narrow.", "The two runs' gaps are 0.21 eV with the coupling and 0.48 eV without it. The gap with the coupling is given as it stands, so its difference from the ground state's own gap includes the change of PAW data. The run with the coupling was started afresh, and also from larger moments. They ended up to 9.2 meV per atom apart, and the lowest is given, though there may be lower states.", "With spin–orbit coupling, Ir's spin density can point many ways within each atom, and r²SCAN has no unique form for that. The run with it takes the locally collinear form, which follows the spin's direction at each point. The gap and Ir's spin can depend strongly on that choice, and on the code. The projected form, which is the DFT code's default and takes only the spin along one axis, tends to give narrower gaps, and the multicollinear form wider ones. None is known to be the most accurate.", "The integral of the spin density's size, whatever its direction, is 1.97 μB per formula unit with the coupling and 2.05 without it."]}}